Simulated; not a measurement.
{"formula": "V2Ni3Ir4", "space_group": "C2/m", "property": "Mössbauer parameters", "of": {"nucleus": "193Ir"}, "method": {"name": "r²SCAN", "program": "dft", "known_error": "These runs use the DFT code's usual PAW data, as the ground state did."}, "notes": ["The hyperfine field rests on the calculated magnetic order, leaves out its orbital and dipolar parts, which can be as large, and isn't given as a value. It has hardly been tested at this nucleus, and may be several times off.", "Spin–orbit coupling is left out, which can move the gradients at and beside Ir. In our tests it moved some heavy elements' by next to nothing, and Bi's in Bi₂Se₃ by over half.", "The gradients are those of the magnetic state, whose order, uneven filling of the orbitals or slight distortion can give a site a gradient or an asymmetry that the structure's symmetry forbids."], "caution": "The crystal's structure or ground state is in some doubt; see the notes after the results.", "values": {"sites": {"Ir1": {"isomer_shift_mm_per_s": 1.08, "quadrupole_splitting_mm_per_s": -1.04, "Vzz_1e21_V_per_m2": -6.2, "asymmetry": 0.73, "Vzz_axis": "at 54° to its shortest bond (to Ir)", "contact_hyperfine_field_T": null}, "Ir2": {"isomer_shift_mm_per_s": 1.09, "quadrupole_splitting_mm_per_s": 1.71, "Vzz_1e21_V_per_m2": 11.1, "asymmetry": 0.1, "Vzz_axis": "at 40° to its shortest bond (to V)", "contact_hyperfine_field_T": null}}, "mean_isomer_shift_mm_per_s": 1.09}, "structure": {"cell": {"a": 8.094, "b": 3.771, "c": 7.808, "beta": 105.67}, "sites": [["V", "4i", 0.3309, 0, 0.7821], ["Ni", "2a", 0, 0, 0], ["Ni", "4i", 0.3339, 0, 0.4518], ["Ir", "4i", 0.0055, 0, 0.338], ["Ir", "4i", 0.3372, 0, 0.1133]], "relaxed_in": "r²SCAN", "starting_structure": "a calculated one from the Alexandria database"}, "ground_state": {"method": "r²SCAN", "program": "dft", "energy_above_hull_meV_per_atom": 66, "magnetic_order": "ferromagnetic"}, "notes_on_the_results": {"notes": ["The parameters are for atoms at rest. Velocities are for the γ ray of 73 keV. The splitting has the sign of eQVzz, for the ground level's tabulated quadrupole moment Q of +751 mb (Stone, IAEA, INDC(NDS)-0833, 2021). A site's number counts its element's sites in the structure's order.", "At Ir1 the calculation gives a contact hyperfine field of +4.9 T, counted as positive along the crystal's net spin moment.", "At Ir2 the calculation gives a contact hyperfine field of +4.1 T, counted as positive along the crystal's net spin moment.", "By Löwdin's projections in the DFT code, Ir1's d orbitals hold 7.97 electrons, and dxy + dx²−y² − (dxz + dyz)/2 − dz² is +0.01, with z along the axis of Vzz; Ir2's d orbitals hold 7.95 electrons, and dxy + dx²−y² − (dxz + dyz)/2 − dz² is −0.09, with z along the axis of Vzz. These counts move charge from anions to cations, so they compare only between sites with like neighbours, and to about 0.03 electron. A positive imbalance makes Vzz more positive, but uneven p orbitals, which aren't counted, often outweigh it.", "The isomer shift is against Ir metal, from the density at the nucleus by a straight line that is fitted to the measured shifts of 7 sites. So few sites make the known error itself unsure, and five of them are complex ions, which we calculated in salts of our own choice.", "The remaining notes are on the crystal's structure and ground state.", "DFT often gives a metal weak moments that the real one lacks, so this one's may not be real."]}, "run_times": {"this_property": ["r²SCAN single point with electric field gradients (9 atoms, 3,888 k-points, spin-polarised): 2.7 min on 16 vCPUs (Intel Xeon).", "r²SCAN single point with electric field gradients on a coarser k-mesh as a check (9 atoms, 1,600 k-points, spin-polarised): 2.4 min on 16 vCPUs (Intel Xeon).", "r²SCAN single point (9 atoms, 864 k-points, spin-polarised): 46 s on 16 vCPUs (AMD EPYC).", "Together these used 93 vCPU-minutes."]}}